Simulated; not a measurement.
{"formula": "La2Ru2Ga", "space_group": "Cmce", "property": "relaxed structure and formation energy", "method": {"name": "r²SCAN", "program": "dft", "known_error": "On alloys and other crystals with few anions or none in our tests, it missed measured formation enthalpies by 0.05 eV per atom and volumes by 1.5% on average. Its competing phases and elements may have used any of our builds. Put on one zero, their energies agreed within 0.13 meV per atom in nine of ten, but about one magnetic run in fifty ended in another state."}, "notes": ["A learned potential took the relaxation's first steps, and DFT finished it. No distortion of lower symmetry was looked for, except any that an order of spins or orbitals brings, so the crystal may be unstable against one.", "The hull is built from a list of measured and predicted phases of these elements, in the same method. Most of those were relaxed by a learned potential and then loosely by DFT, which in a few left the potential's cell as it was.", "In our tests the cohesive energies of 22 transition metals missed by 0.4 eV per atom on average, and a compound carries its elements' errors in proportion.", "The states at the Fermi level are averaged over about 0.1 eV.", "The formation energy is relative to double hcp La, hcp Ru and α-Ga."], "structure": {"cell": {"a": 6.011, "b": 10.55, "c": 6.929}, "sites": [["La", "8f", 0, 0.1577, 0.4238], ["Ru", "8e", 0.25, 0.398, 0.25], ["Ga", "4a", 0, 0, 0]], "relaxed_in": "r²SCAN", "before_relaxation": {"source": "a calculated one, made by putting other elements into a structure from the Materials Project or the Crystallography Open Database and relaxing it with the learned potential PET-OMat", "space_group": "Cmce", "cell": {"a": 6.112, "b": 10.134, "c": 7.124}, "sites": [["La", "8f", 0, 0.1595, 0.4188], ["Ru", "8e", 0.25, 0.4011, 0.25], ["Ga", "4a", 0, 0, 0]]}}, "values": {"formation_energy_eV_per_atom": -0.457, "energy_above_hull_meV_per_atom": 14, "cohesive_energy_eV_per_atom": 5.12, "band_gap_eV": 0.0, "states_at_fermi_level_per_eV_per_atom": 0.59, "unenhanced_sommerfeld_coefficient_mJ_per_K2_per_mol_of_atoms": 1.4, "density_g_per_cm3": 8.31, "volume_Å3_per_atom": 21.97, "magnetic_order": "none", "dimensions_of_bonding": 3, "is_polar": false, "nearest_neighbours_Å": {"Ru–Ga": 2.53, "La–Ru": 2.78}, "neighbours": {"La": "6 Ru (2 at 2.78, 2 at 3.18 and 2 at 3.35 Å, the nearest two 66° apart), 4 Ga (1 at 3.38, 2 at 3.48 and 1 at 3.65 Å) and 7 La at 3.49 to 3.97 Å", "Ru": "2 Ga at 2.53 Å, 6 La (2 at 2.78, 2 at 3.18 and 2 at 3.35 Å) and 2 Ru at 3.01 Å", "Ga": "4 Ru at 2.53 Å and 6 La (2 at 3.38 and 4 at 3.48 Å)"}, "lowest_mixture_of_other_formulas": [{"formula": "La5Ru3Ga2", "space_group": "I2_13", "share_of_atoms": 0.667, "formation_energy_eV_per_atom": -0.526, "structure_is_by_analogy": true}, {"formula": "LaRuGa", "space_group": "P4/nmm", "share_of_atoms": 0.2, "formation_energy_eV_per_atom": -0.601, "structure_is_by_analogy": true}, {"formula": "Ru", "share_of_atoms": 0.133}], "energy_above_that_mixture_meV_per_atom": 14}, "notes_on_the_results": {"notes": ["Another structure of this formula, one from OQMD in space group C2/c, lies 18 meV per atom above the crystal.", "No lower state came from starting with parallel or opposed spins."]}, "run_times": {"relaxation_and_ground_state": ["The learned potential PET-MAD, first guess at the structure, which DFT may not use (10 atoms): 19 s on 4 vCPUs (AMD EPYC).", "r²SCAN single point, 8 runs (10 atoms): from 13 s (144 k-points, light settings) to 33 s (144 k-points, spin-polarised, light settings) on 4 vCPUs (AMD EPYC), summing to 3.0 min.", "r²SCAN single point, 3 runs (spin-polarised, light settings): from 12 s (10 atoms, 144 k-points) to 14 s (20 atoms, 72 k-points) on 16 vCPUs (AMD EPYC), summing to 38 s.", "r²SCAN relaxation (10 atoms, 180 k-points, 7 steps): 13 s on 16 vCPUs (AMD EPYC).", "r²SCAN single point with band energies (10 atoms, 240 k-points, bands at 193 k-points): 19 s on 16 vCPUs (AMD EPYC).", "Together these used 32 vCPU-minutes."]}}